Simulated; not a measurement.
{"formula": "BaMnO2Cl", "space_group": "Cmcm", "property": "relaxed structure and formation energy", "method": {"name": "r²SCAN+U (U = 1.7 eV on Mn)", "program": "dft", "known_error": "On oxides and halides with a U in our tests, it missed measured formation enthalpies by 0.03 eV per atom and volumes by 1% on average. Its competing phases and elements may have used any of our builds. Put on one zero, their energies agreed within 0.13 meV per atom in nine of ten, but about one magnetic run in fifty ended in another state."}, "notes": ["A learned potential took the relaxation's first steps, and DFT finished it. No distortion of lower symmetry was looked for, except any that an order of spins or orbitals brings, so the crystal may be unstable against one.", "The hull is built from a list of measured and predicted phases of these elements, in the same method. Most of those were relaxed by a learned potential and then loosely by DFT, which in a few left the potential's cell as it was.", "The energies of the metals with a U, and of O₂, F₂ and Cl₂, each have a shift that is fitted to measured formation enthalpies.", "The formation energy is relative to bcc Ba, Mn's fitted energy, O₂'s fitted energy and Cl₂'s fitted energy.", "Our list of phases has no other structure of this formula, so none was compared.", "In our tests on oxides, the gap in r²SCAN with a U missed measured ones by 0.5 eV on average, and was about as often too wide as too narrow.", "r²SCAN+U can choose the wrong magnetic order, or give one to a crystal that really has none."], "caution": "Some of these results are doubtful; see the notes after them.", "structure": {"cell": {"a": 5.96, "b": 12.606, "c": 5.507}, "sites": [["Ba", "4c", 0, 0.1261, 0.25], ["Mn", "4c", 0, 0.4963, 0.25], ["O", "8e", 0.2836, 0, 0], ["Cl", "4c", 0, 0.735, 0.25]], "relaxed_in": "r²SCAN+U (U = 1.7 eV on Mn)", "before_relaxation": {"source": "a calculated one from the Alexandria database", "space_group": "Cmcm", "cell": {"a": 6.01, "b": 12.895, "c": 5.601}, "sites": [["Ba", "4c", 0, 0.1259, 0.25], ["Mn", "4c", 0, 0.4959, 0.25], ["O", "8e", 0.2821, 0, 0], ["Cl", "4c", 0, 0.7352, 0.25]]}}, "values": {"formation_energy_eV_per_atom": -2.565, "energy_above_hull_meV_per_atom": 0, "band_gap_eV": 3.4, "gap_is_direct": true, "least_direct_gap_eV": 3.4, "density_g_per_cm3": 4.17, "volume_Å3_per_atom": 20.69, "magnetic_order": "antiferromagnetic", "kind_of_order_is_decided_in_this_method": true, "net_moment_μB_per_formula_unit": 0.0, "dimensions_of_bonding": 3, "is_polar": false, "nearest_neighbours_Å": {"Mn–O": 1.89, "Ba–O": 2.7, "Mn–Cl": 3.01}, "neighbours": {"Ba": "4 O at 2.70 Å and 4 Cl (2 at 3.26 and 2 at 3.28 Å)", "Mn": "4 O at 1.89 Å, 2 Mn at 2.76 Å and 1 Cl at 3.01 Å [MnO₄ square, angles 86 to 94°]", "O": "2 Mn at 1.89 Å (94° apart) and 2 Ba at 2.70 Å", "Cl": "1 Mn at 3.01 Å and 4 Ba (2 at 3.26 and 2 at 3.28 Å)"}, "shortest_distances_of_other_pairs_Å": {"Ba–Mn": 3.4}, "lowest_mixture_of_other_formulas": [{"formula": "Ba4OCl6", "space_group": "P6_3mc", "share_of_atoms": 0.367, "formation_energy_eV_per_atom": -2.984, "structure_is_from": "the Materials Project"}, {"formula": "Mn3O4", "space_group": "I4_1/amd", "share_of_atoms": 0.311, "formation_energy_eV_per_atom": -2.061}, {"formula": "Ba8Mn8O23", "space_group": "Amm2", "share_of_atoms": 0.271, "formation_energy_eV_per_atom": -2.551, "structure_is_from": "the Materials Project"}, {"formula": "Ba8Mn8O21", "space_group": "Pm", "share_of_atoms": 0.051, "formation_energy_eV_per_atom": -2.557, "structure_is_from": "the Materials Project"}], "energy_above_that_mixture_meV_per_atom": -7}, "notes_on_the_results": {"notes": ["Through its 4 O and 4 Cl, Ba shares faces with 2 Mn, edges with 6 Ba, and corners with 4 Ba and 6 Mn. Through its 4 O and 1 Cl, Mn shares faces with 2 Ba, edges with 2 Mn, and corners with 6 Ba.", "The relaxed crystal is itself among the listed phases, one from Alexandria.", "Occupations of the d shells' natural orbitals, out of 1 for each spin, with U = 1.7 eV on Mn: Mn, majority 1.00, 0.99 × 2, 0.96, 0.48 and minority 0.29, 0.11, 0.10 × 2, 0.08.", "The electrons with a U may settle in several states, and this is the lowest that a search found in this cell.", "The band gap is direct, at a point near k = (0.44, 0, 0.5). Here k is in the reciprocal axes of the conventional cell."]}, "run_times": {"relaxation_and_ground_state": ["The learned potential PET-OMat, first guess at the structure, which DFT may not use (10 atoms): 9 s on 4 vCPUs (Intel Xeon).", "r²SCAN+U single point, 15 runs (spin-polarised): from 12 s (10 atoms, 36 k-points, light settings) to 42 s (10 atoms, 200 k-points) on 4 vCPUs (Intel Xeon), summing to 7.4 min.", "r²SCAN+U single point (20 atoms, 24 k-points, spin-polarised, light settings): 5 s on 16 vCPUs (AMD EPYC).", "r²SCAN+U search for the lowest filling of the orbitals, 2 runs (10 atoms, 3×3×3 k-mesh, spin-polarised, light settings): 14 to 34 s each on 4 vCPUs (Intel Xeon).", "r²SCAN+U relaxation, 2 runs (10 atoms, 48 k-points, spin-polarised): 37 s (5 steps) and 38 s (4 steps) on 4 vCPUs (Intel Xeon).", "r²SCAN+U single point with band energies, 2 runs (10 atoms, 200 k-points, spin-polarised): 8 s (bands at 11 k-points) and 11 s (bands at 59 k-points) on 16 vCPUs (AMD EPYC).", "r²SCAN+U single point with band energies (10 atoms, 200 k-points, bands at 9 k-points, spin-polarised): 78 s on 4 vCPUs (Intel Xeon).", "Together these used 50 vCPU-minutes."]}}